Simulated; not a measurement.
{"formula": "CaPt2Si2", "space_group": "P4/nmm", "property": "surface energy and work function", "of": {"face": "(0 0 1)", "terminations": ["Ca, with Pt at 1.18 Å beneath it as cut", "Si, with 2 Pt at 1.31 Å beneath it as cut"]}, "method": {"name": "r²SCAN on a slab", "program": "dft", "known_error": "In our r²SCAN tests, work functions were 0.2 eV too low on average and up to 0.7 (37 faces of 16 crystals), and five elements' mean surface energies within 21% of measurement; compounds' are untested."}, "notes": ["The surface stress is rough: in our test on one face of a metal, it went from 0.8 to 1.9 N/m with the mesh and the thickness.", "The cut breaks 22.9 Ca–Pt (3.28 Å), 22.9 Ca–Si (3.20 Å) and 5.7 Pt–Si (2.41 Å) bonds per nm², for the two new faces together.", "The slab's two sides differ, so its energy and stress are their means, and any pair of numbers is in the order of the terminations.", "The slab is bare and stoichiometric. A learned potential (PET-OMat) chose its cut and starting positions, from which r²SCAN relaxed it, with its middle held. A reconstruction may have been missed, and no other thickness was tried.", "The values leave out spin–orbit coupling."], "structure": {"origin_choice": 2, "cell": {"a": 4.181, "c": 9.94}, "sites": [["Ca", "2c", 0.25, 0.25, 0.2549], ["Pt", "2a", 0.75, 0.25, 0], ["Pt", "2c", 0.25, 0.25, 0.6264], ["Si", "2b", 0.75, 0.25, 0.5], ["Si", "2c", 0.25, 0.25, 0.8686]], "relaxed_in": "r²SCAN", "starting_structure": "a calculated one from the Open Quantum Materials Database", "slab": {"atoms": 20, "thickness_A": 19.9, "surface_cell": {"a": 4.18, "b": 4.18, "gamma": 90.0}}}, "values": {"mean_surface_energy_J_per_m2": 1.32, "work_function_eV": [2.16, 4.66], "mean_tensile_surface_stress_averaged_over_directions_N_per_m": -0.5, "outer_atoms_move_out_from_slab_middle_A": [{"Ca": -0.16}, {"Si": -0.15}]}, "ground_state": {"method": "r²SCAN", "program": "dft", "energy_above_hull_meV_per_atom": 0, "magnetic_order": "none"}, "notes_on_the_results": {"notes": ["Another cut of this face gives 1.39 J/m², as the mean of its two sides."]}, "run_times": {"this_property": ["The learned potential PET-OMat, first guess at the structure, which DFT may not use (10 atoms): 9 s on 4 vCPUs (Intel Xeon).", "The learned potential PET-OMat, screening and relaxations of candidate slabs, 3 runs (at most 112 atoms): from 42 s (1 face) to 4.0 min (13 faces) on 16 vCPUs, summing to 5.5 min.", "r²SCAN relaxation in a fixed cell, 5 runs (cell with vacuum): from 24 s (30 atoms, 36 k-points, 6 steps) to 45 s (30 atoms, 36 k-points, 5 steps) on 16 vCPUs, summing to 3.0 min.", "r²SCAN single point, 9 runs: from 8 s (10 atoms, 1,183 k-points) to 72 s (30 atoms, 78 k-points, cell with vacuum) on 16 vCPUs, summing to 4.3 min.", "Together these used 3.4 vCPU-hours.", "These runs were for 5 cuts of its faces together."]}}